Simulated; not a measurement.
{"formula": "Cs2NiIrO6", "space_group": "P-3m1", "property": "altermagnetism and spin splitting", "method": {"name": "r²SCAN+U (U = 2.4 eV on Ni)", "program": "dft", "known_error": "Its classing of a given order agreed with a second analysis for all 137 antiferromagnets in our tests, so it is as sure as the calculated order and structure."}, "notes": ["These values belong to the calculated collinear order, which may well not be the real one, and another order would have others.", "The values leave out spin–orbit coupling.", "The remaining notes are on the crystal's structure and ground state.", "With spin–orbit coupling a gap in r²SCAN+U is usually too narrow, so it needn't be nearer the real one than the gap without.", "The magnetic orders were compared without spin–orbit coupling, which is strong on Ir, and can change which is lowest.", "r²SCAN+U can choose the wrong magnetic order, or give one to a crystal that really has none."], "caution": "The crystal's structure or ground state is in some doubt; see the notes after the results.", "structure": {"cell": {"a": 6.36, "c": 5.03}, "sites": [["Cs", "2d", "1/3", "2/3", 0.2257], ["Ni", "1a", 0, 0, 0], ["Ir", "1b", 0, 0, 0.5], ["O", "6i", 0.1308, 0.8692, 0.7561]], "relaxed_in": "r²SCAN+U (U = 2.4 eV on Ni)", "starting_structure": "a calculated one from the Alexandria database"}, "values": {"is_altermagnet": false, "largest_spin_moment_within_a_sphere_μB": 1.07}, "ground_state": {"method": "r²SCAN+U", "program": "dft", "energy_above_hull_meV_per_atom": 66, "magnetic_order": "antiferromagnetic"}, "notes_on_the_results": {"notes": ["In the calculated order, spins are opposed in all of the Ir–Ir pairs at 5.03 Å and in 2/3 at 6.36 Å. The real crystal's pattern can be another.", "It isn't an altermagnet, since a translation takes one spin's atoms to the other's, which makes the two spins' bands the same at every k-point. None of the orders that were searched is one.", "The remaining notes are on the crystal's structure and ground state.", "The crystal has moments on Ir, which has no U, and in our tests on such compounds the gap in r²SCAN+U was typically a third of HSE06's."]}}